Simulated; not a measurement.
{"formula": "Sc2Zn2Ga3", "space_group": "Cmcm", "property": "Bader charges", "method": {"name": "r²SCAN, with Bader's analysis of the density", "program": "our DFT code", "known_error": "In our tests on over 100 crystals, our DFT code's and VASP's mean charges of an element differed by 0.01 e in the median, and by about 0.3 e at most, in perchlorates, where our DFT code's match a calculation with all the electrons."}, "notes": ["Sites are numbered by element in the order of the structure's list, and are given only where an element's atoms differ by 0.05 e or more.", "A Bader charge is not an oxidation state: in a salt it's usually smaller, and in an alloy it also counts how the atoms share the space.", "Our own script averages the atoms' charges, and gives any maximum of the density on a bond between two like atoms of a non-metal or metalloid to those atoms.", "Electrons between the atoms, as in an electride, count as an atom's unless the density has a maximum there."], "structure": {"cell": {"a": 4.063, "b": 17.908, "c": 6.722}, "sites": [["Sc", "4c", 0, 0.0486, 0.25], ["Sc", "4c", 0, 0.8454, 0.25], ["Zn", "8f", 0, 0.3125, 0.5589], ["Ga", "4c", 0, 0.2257, 0.25], ["Ga", "8f", 0, 0.4391, 0.0696]], "relaxed_in": "r²SCAN", "starting_structure": "a calculated one from the Alexandria database"}, "values": {"mean_charges_e": {"Sc": 1.53, "Zn": -0.24, "Ga": -0.85}, "charges_of_unlike_sites_e": {"Ga1": -0.62, "Ga2": -0.97}, "mean_basin_volumes_Å3": {"Sc": 12.5, "Zn": 16.4, "Ga": 21.5}}, "ground_state": {"method": "r²SCAN", "program": "our DFT code", "energy_above_hull_meV_per_atom": 39, "magnetic_order": "none"}, "run_times": {"this_property": ["Our DFT code, r²SCAN single point with Bader charges (14 atoms, 360 k-points): 18 s on 16 vCPUs (AMD EPYC)."]}}